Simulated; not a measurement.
{"formula": "NpH2Br6", "space_group": "Pnnm", "property": "electric field gradients and quadrupole couplings", "method": {"name": "r²SCAN+rVV10", "program": "dft", "known_error": "In our tests on 74 crystals, none a known magnet or with a U, 83 quadrupole couplings lay typically 10% from the measured ones, but small ones can be far off, and in four salts with nearly degenerate d orbitals Fe's Mössbauer splittings were mostly 1.6 to 3 times too large."}, "notes": ["The gradients are for atoms at rest. Vzz is the tensor's principal value of largest size. A coupling is the size of eQVzz/h, for the isotope's tabulated quadrupole moment Q (Stone, IAEA, INDC(NDS)-0833, 2021). A site's number counts its element's sites in the structure's order.", "Spin–orbit coupling is left out, which can move the gradients at and beside Np. In our tests it moved some heavy elements' by next to nothing, and Bi's in Bi₂Se₃ by over half.", "Our tests had no ²H.", "The remaining notes are on the crystal's structure and ground state.", "A partly filled 5f shell has several states in r²SCAN, and a calculation can end in one that is up to 0.1 eV per atom above the lowest, with another gap and another ranking of the magnetic orders.", "The ground state's moments on neptunium are the spins alone, without the orbital moments that spin–orbit coupling brings. The real moments on neptunium, and their order, may be quite different, or they may vanish.", "r²SCAN puts the filled 5f levels of neptunium too high and the empty ones too low, so the real gap may be much wider than r²SCAN's, as it was by 1.5 to 2 eV in our tests of three dioxides.", "With spin–orbit coupling a gap in r²SCAN+rVV10 is usually too narrow, so it needn't be nearer the real one than the gap without.", "r²SCAN+rVV10 can choose the wrong magnetic order, or give one to a crystal that really has none."], "caution": "The crystal's structure or ground state is in some doubt; see the notes after the results.", "structure": {"cell": {"a": 6.137, "b": 6.804, "c": 12.068}, "sites": [["Np", "2a", 0, 0, 0], ["H", "4f", 0, 0.5, 0.3387], ["Br", "4g", 0.2337, 0.3278, 0], ["Br", "8h", 0.2204, 0.3459, 0.3332]], "relaxed_in": "r²SCAN+rVV10", "starting_structure": "a calculated one from the Alexandria database"}, "values": {"sites": {"Np": {"Vzz_1e21_V_per_m2": null}, "H": {"Vzz_1e21_V_per_m2": 0.56, "asymmetry": 0.03, "isotope": "2H", "quadrupole_coupling_size_MHz": 0.039, "highest_NQR_line_MHz": 0.029}, "Br1": {"Vzz_1e21_V_per_m2": 9.23, "asymmetry": 0.01, "Vzz_axis": "towards a neighbouring Np", "isotope": "79Br", "quadrupole_coupling_size_MHz": 68.9, "highest_NQR_line_MHz": 34.5}, "Br2": {"Vzz_1e21_V_per_m2": 32.4, "asymmetry": 0.65, "isotope": "79Br", "quadrupole_coupling_size_MHz": 241, "highest_NQR_line_MHz": 129}}}, "ground_state": {"method": "r²SCAN+rVV10", "program": "dft", "energy_above_hull_meV_per_atom": 29, "magnetic_order": "antiferromagnetic"}, "notes_on_the_results": {"notes": ["In 10²¹ V/m², Vzz comes out as −21.5 (asymmetry 0.02) at Np. That isn't given as a value, since the f shell may be partly filled, and this calculation can't be relied on for which of its orbitals are filled.", "By Löwdin's projections, Br1's p orbital along the axis of Vzz holds 1.66 electrons, and the two across it 1.80 each on average; Br2's p orbital along the axis of Vzz holds 1.50 electrons, and the two across it 1.84 each on average. These counts move charge from anions to cations, so they compare only between sites with like neighbours, and to about 0.03 electron. In our tests such counts followed large changes of a gradient, but not always those of about 10%.", "The gradients are those of the magnetic state, whose order, uneven filling of the orbitals or slight distortion can give a site a gradient or an asymmetry that the structure's symmetry forbids. Where it makes a site's atoms differ, the largest is given. Vzz runs from +21.7 to +32.4 at Br2. An NQR line leaves out the hyperfine field of that order, which would split it.", "The remaining notes are on the crystal's structure and ground state.", "The crystal's relaxation began in space group P2_1/c with 18 atoms in the primitive cell, and ended within 0.03 Å of the higher symmetry of space group Pnnm.", "Started from a learned potential's guess instead, DFT relaxes the crystal into another form, with space group P2_1/c and 28.07 Å³ per atom, which is 5 meV per atom lower.", "In its magnetic order, a distortion shifts atoms by up to 0.08 Å, which is averaged out in the structure that is given."]}, "run_times": {"this_property": ["r²SCAN+rVV10 single point with electric field gradients (36 atoms, 48 k-points, spin-polarised): 12 min on 16 vCPUs (Intel Xeon).", "r²SCAN+rVV10 single point (36 atoms, 48 k-points, spin-polarised): 8.6 min on 16 vCPUs (Intel Xeon).", "Together these used 5.4 vCPU-hours."]}}